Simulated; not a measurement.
{"formula": "Hf2Ir3Sn2", "space_group": "R3m", "property": "relaxed structure and formation energy", "method": {"name": "r²SCAN", "program": "our DFT code", "known_error": "On alloys and other crystals with few anions or none in our tests, it missed measured formation enthalpies by 0.05 eV per atom and volumes by 1.5% on average. Its competing phases and elements may have used one too. Put on one zero, their energies agreed within 0.13 meV per atom in nine of ten, but about one magnetic run in fifty ended in another state."}, "notes": ["A learned potential took the relaxation's first steps, and DFT finished it. No distortion of lower symmetry was looked for, except any that an order of spins or orbitals brings, so the crystal may be unstable against one.", "The values with spin–orbit coupling rest on a further run, with no atom moved and the spins started along c. All the others leave it out. In our tests on six compounds, our DFT code and VASP differed by 0.01 eV per atom on average in the coupling's effect on the formation energy.", "The hull is built from a list of measured and predicted phases of these elements, in the same method. Most of those were relaxed by a learned potential and then loosely by DFT, which in a few left the potential's cell as it was.", "In our tests the cohesive energies of 22 transition metals missed by 0.4 eV per atom on average, and a compound carries its elements' errors in proportion.", "The states at the Fermi level are averaged over about 0.1 eV.", "A label such as Hf1 counts that element's sites, in the structure's order.", "The formation energy is relative to hcp Hf, fcc Ir and grey Sn.", "Our list of phases has no other structure of this formula, so none was compared.", "r²SCAN puts grey tin, the reference for Sn, about 0.1 eV per atom too far below white tin, the metal (against the real difference in Mehl et al., arXiv:2010.07168). So a metal's formation energy can be about 0.1 eV too high for each Sn atom, as our fit to measured intermetallics also finds, with a wide scatter. That changes its energy above the hull only where elemental Sn is a competing phase.", "The magnetic orders were compared without spin–orbit coupling, which is strong on Ir, and can change which is lowest."], "caution": "Some of these results are doubtful; see the notes after them.", "values": {"formation_energy_eV_per_atom": -0.744, "energy_above_hull_meV_per_atom": 77, "cohesive_energy_eV_per_atom": 6.55, "band_gap_eV": 0.0, "states_at_fermi_level_per_eV_per_atom": 0.49, "unenhanced_sommerfeld_coefficient_mJ_per_K2_per_mol_of_atoms": 1.15, "density_g_per_cm3": 14.82, "volume_Å3_per_atom": 18.74, "magnetic_order": "ferromagnetic", "kind_of_order_is_decided_in_this_method": true, "net_moment_μB_per_formula_unit": 0.97, "formation_energy_with_spin_orbit_eV_per_atom": -0.732, "band_gap_with_spin_orbit_eV": 0.0, "states_at_fermi_level_with_spin_orbit_per_eV_per_atom": 0.56, "dimensions_of_bonding": 3, "is_polar": true, "nearest_neighbours_Å": {"Hf–Ir": 2.72, "Ir–Sn": 2.72}, "neighbours": {"Hf1": "5 Ir (1 at 2.72, 3 at 2.80 and 1 at 2.82 Å) and 6 Sn (3 at 3.13 and 3 at 3.18 Å)", "Hf2": "7 Ir (3 at 2.74, 3 at 2.80 and 1 at 2.84 Å) and 6 Sn (3 at 3.19 and 3 at 3.30 Å)", "Ir1": "4 Hf (1 at 2.72 and 3 at 2.74 Å), 4 Sn (3 at 2.80 and 1 at 2.86 Å) and 3 Ir at 3.20 Å", "Ir2": "4 Sn (1 at 2.72 and 3 at 2.74 Å), 4 Hf (3 at 2.80 and 1 at 2.84 Å) and 3 Ir at 3.18 Å", "Ir3": "4 Sn (3 at 2.80 and 1 at 2.85 Å), 4 Hf (3 at 2.80 and 1 at 2.82 Å) and 6 Ir (3 at 3.18 and 3 at 3.20 Å)", "Sn1": "7 Ir (3 at 2.74, 3 at 2.80 and 1 at 2.86 Å) and 6 Hf (3 at 3.18 and 3 at 3.30 Å)", "Sn2": "5 Ir (1 at 2.72, 3 at 2.80 and 1 at 2.85 Å) and 6 Hf (3 at 3.13 and 3 at 3.19 Å)"}, "lowest_mixture_of_other_formulas": [{"formula": "Hf3Ir4Sn3", "space_group": "P3m1", "share_of_atoms": 0.84, "formation_energy_eV_per_atom": -0.835, "structure_is_from": "our own calculations"}, {"formula": "Hf2Ir5Sn", "space_group": "Pbam", "share_of_atoms": 0.135, "formation_energy_eV_per_atom": -0.828, "structure_is_by_analogy": true}, {"formula": "IrSn2", "space_group": "Fm-3m", "share_of_atoms": 0.025, "formation_energy_eV_per_atom": -0.298, "structure_is_from": "the Materials Project"}], "energy_above_that_mixture_meV_per_atom": 77}, "structure": {"cell": {"a": 4.527, "c": 22.179}, "sites": [["Hf", "3a", 0, 0, 0], ["Hf", "3a", 0, 0, 0.4935], ["Ir", "3a", 0, 0, 0.1225], ["Ir", "3a", 0, 0, 0.6214], ["Ir", "3a", 0, 0, 0.8727], ["Sn", "3a", 0, 0, 0.2513], ["Sn", "3a", 0, 0, 0.744]], "relaxed_in": "r²SCAN", "before_relaxation": {"source": "a calculated one, made by putting other elements into a structure from the Materials Project or the Crystallography Open Database and relaxing it with the learned potential PET-OMat", "space_group": "R3m", "cell": {"a": 4.565, "c": 22.135}, "sites": [["Hf", "3a", 0, 0, 0], ["Hf", "3a", 0, 0, 0.4913], ["Ir", "3a", 0, 0, 0.1239], ["Ir", "3a", 0, 0, 0.6182], ["Ir", "3a", 0, 0, 0.8723], ["Sn", "3a", 0, 0, 0.2529], ["Sn", "3a", 0, 0, 0.7425]]}}, "notes_on_the_results": {"notes": ["DFT often gives a metal weak moments that the real one lacks, so this one's may not be real."]}, "run_times": {"relaxation_and_ground_state": ["The learned potential PET-MAD, first guess at the structure, which DFT may not use (7 atoms): 11 s on 4 vCPUs (AMD EPYC).", "Our DFT code, r²SCAN single point, 10 runs: from 11 s (7 atoms, 64 k-points, spin-polarised) to 54 s (14 atoms, 128 k-points, spin-polarised, light settings) on 4 vCPUs (AMD EPYC), summing to 4.8 min.", "Our DFT code, r²SCAN single point, 5 runs (spin-polarised): from 24 s (7 atoms, 864 k-points) to 34 s (14 atoms, 128 k-points, light settings) on 16 vCPUs (AMD EPYC), summing to 2.5 min.", "Our DFT code, r²SCAN relaxation, 3 runs (spin-polarised, 6 steps): from 27 s to 32 s (both of those: 14 atoms, 128 k-points) on 16 vCPUs (AMD EPYC), summing to 88 s.", "Our DFT code, r²SCAN single point, 6 runs (14 atoms, 128 k-points, spin-polarised, light settings): 52 to 71 s each on 16 vCPUs (AMD EPYC), summing to 6.5 min.", "Our DFT code, r²SCAN single point with band energies, 3 runs (7 atoms, 864 k-points, spin-polarised): from 20 s (bands at 34 k-points) to 35 s (bands at 180 k-points) on 16 vCPUs (AMD EPYC), summing to 77 s.", "Our DFT code, r²SCAN single point with density of states (7 atoms, 196 k-points, 1,568-point k-mesh for the density of states, spin-polarised): 19 s on 16 vCPUs (AMD EPYC).", "Our DFT code, r²SCAN+SOC single point with density of states (7 atoms, 196 k-points, 1,568-point k-mesh for the density of states): 2.5 min on 16 vCPUs (AMD EPYC).", "Together these used 4.2 vCPU-hours."]}}